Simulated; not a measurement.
{"formula": "CsLiRuF6", "space_group": "P312", "property": "effective masses", "method": {"name": "r²SCAN without spin–orbit coupling or phonons, as the bare bands' conductivity masses, averaged over each edge's carriers at 300 K", "program": "The DFT code and BoltzTraP2 26.3.1"}, "notes": ["A carrier's mass is the harmonic mean over directions.", "The distance to the next band is the least at one k-point, among the states within 0.1 eV of the edge.", "A density-of-states mass is that of one band with both spins which would hold as many carriers.", "The moments are held in their order, which a real crystal may have lost at 300 K. Another order, even of nearly the same energy, can halve or double a heavy mass.", "Values are capped at 50 mₑ. A heavier mass is only rough, and the interpolation's noise can make it far too light.", "Coordinates of k are in the reciprocal axes of the conventional cell.", "The remaining notes are on the crystal's structure and ground state.", "r²SCAN can choose the wrong magnetic order, or give one to a crystal that really has none."], "caution": "Some of these results are doubtful; see the notes after them.", "values": {"electron_mass_mₑ": "over 50", "electron_masses_by_direction_mₑ": {"in the ab plane": "over 50", "along c": 42}, "electron_density_of_states_mass_mₑ": 25, "effective_density_of_conduction_states_at_300_K_per_cm3": 3.2e+21, "conduction_bottom_at": "M", "distance_to_the_next_conduction_band_of_its_spin_eV": 0.0, "distance_to_the_conduction_bottom_of_the_other_spin_eV": 1.77, "hole_mass_mₑ": "over 50", "hole_masses_by_direction_mₑ": {"in the ab plane": 44, "along c": "over 50"}, "hole_density_of_states_mass_mₑ": 20, "effective_density_of_valence_states_at_300_K_per_cm3": 2.2e+21, "valence_top_at": "near k = (0.66, −0.33, 0.12)", "distance_to_the_next_valence_band_of_its_spin_eV": "over 3", "distance_to_the_valence_top_of_the_other_spin_eV": 0.76}, "structure": {"cell": {"a": 5.287, "c": 6.569}, "sites": [["Cs", "1a", 0, 0, 0], ["Li", "1d", "1/3", "2/3", 0.5], ["Ru", "1f", "2/3", "1/3", 0.5], ["F", "6l", 0.3788, 0.0152, 0.6625]], "relaxed_in": "r²SCAN", "starting_structure": "a calculated one from the Alexandria database"}, "ground_state": {"method": "r²SCAN", "program": "dft", "energy_above_hull_meV_per_atom": 32, "magnetic_order": "ferromagnetic", "kind_of_order_is_decided_in_this_method": false}, "notes_on_the_results": {"notes": ["Electrons, whose edge lies at M: 78 mₑ in the ab plane and 42.4 along c, with a harmonic mean of 61. Their density-of-states mass, that of one band with both spins which would hold as many carriers as all their valleys do, is 25.1 mₑ. At the edge's own wavevector, the next band of its spin lies 0.07 eV higher. Among the states within 0.1 eV of the edge, that vertical distance falls to zero. The other spin's edge lies about 1.77 eV higher.", "Holes, whose edge lies at a point near k = (0.66, −0.33, 0.12): 44.3 mₑ in the ab plane and 320 along c, with a harmonic mean of 62. Their density-of-states mass, that of one band with both spins which would hold as many carriers as all their valleys do, is 20.0 mₑ. At the edge's own wavevector, the next band of its spin lies 3.65 eV lower. Among the states within 0.1 eV of the edge, that vertical distance falls to about 3.42 eV. The other spin's edge lies about 0.76 eV lower.", "The gap of these bands, 0.72 eV, is well under HSE06's, 2.56, so their edges may be other states than the real ones, or have other shapes.", "The remaining notes are on the crystal's structure and ground state.", "The magnetic order is undecided, since the lowest states are too close to rank with confidence.", "Without a U, the gap in r²SCAN of a compound with moments on an open d shell can be several times too narrow.", "The ground state leaves out spin–orbit coupling, which is strong on Ru, and can change or remove the moments, and with them the order and any gap."], "on_the_method": {"known_error": "We have no test on magnets or on bands as narrow as its electrons' and holes', whose masses depend strongly on the functional, and whose real carriers often hop as small polarons."}}, "run_times": {"this_property": ["r²SCAN single point with band energies, 4 runs (9 atoms, 294 k-points, spin-polarised): from 14 s (bands at 55 k-points) to 25 s (bands at 320 k-points) on 16 vCPUs, summing to 73 s.", "r²SCAN single point with band energies (9 atoms, 294 k-points, bands at 1 k-point, spin-polarised): 24 s on 4 vCPUs (Intel Xeon).", "BoltzTraP2, band interpolation and Boltzmann transport (9 atoms, 3 bands, 55 irreducible k-points): 5 s on 4 vCPUs (AMD EPYC).", "Together these used 21 vCPU-minutes."]}}